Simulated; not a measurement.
{"series": "adsorption of a growth species, as the reaction changes (crystal: AlN; face: (0001); cover: H; with one top atom in four uncovered)", "what_changes": "the reaction", "about": "These values are gathered from the members' own records, and the series may have further members that aren't given here. A pair of members is compared in the methods that have both. The methods disagree on it if two put it in opposite orders, each by more than any stated margin, and it's otherwise too close to tell if one is within that margin. Signs are counted likewise. A percentage is null where the mean size is within the margin. Agreement between methods doesn't show that they're right.", "quantities": [{"quantity": "the adsorption energy, in eV", "methods_and_checks": ["Plane-wave PAW DFT on slabs in the DFT code, with no zero-point terms. A learned potential proposed the structures, r²SCAN+rVV10 converged them, and any other method is a single point on those. This sort of step hasn't been checked against measurements. Where 17 of our saddles' energies from the gas were set against experiments, mostly for small molecules on silicon and metals, r²SCAN+rVV10 was off by 0.38 eV on average (70% of their mean size), and too low in 16. On the same structures the error was 0.30 eV (55%) in rev-vdW-DF2, 0.28 eV (51%) in RPBE. RPBE has no dispersion term, so can put a state that dispersion binds, as it does a large adsorbed molecule, far too high. The methods' agreement is therefore also counted without it."], "members": [{"member": "AlCH₃(g) → AlCH₃*", "r²SCAN+rVV10": -3.36, "HSE06-D3(BJ)": -3.43, "rev-vdW-DF2": -2.98, "RPBE": -2.61, "ωB97M-V": -2.99}, {"member": "GaCH₃(g) → GaCH₃*", "r²SCAN+rVV10": -2.94, "HSE06-D3(BJ)": -2.99, "rev-vdW-DF2": -2.53, "RPBE": -2.06, "ωB97M-V": -2.64}, {"member": "GaCl(g) → GaCl*", "r²SCAN+rVV10": -1.89, "HSE06-D3(BJ)": -1.97, "rev-vdW-DF2": -1.47, "RPBE": -1.02, "ωB97M-V": -1.59}, {"member": "GaH(g) → GaH*", "r²SCAN+rVV10": -2.95, "HSE06-D3(BJ)": -2.97, "rev-vdW-DF2": -2.52, "RPBE": -2.1, "ωB97M-V": -2.61}, {"member": "InCH₃(g) → InCH₃*", "r²SCAN+rVV10": -2.74, "HSE06-D3(BJ)": -2.86, "rev-vdW-DF2": -2.38, "RPBE": -1.86, "ωB97M-V": -2.62}], "agreement": {"margin": 0.03, "all methods but RPBE": {"on_each_member's_sign": {"agree": 5, "disagree": 0}, "on_each_pair's_order": {"agree": 7, "disagree": 0, "too_close_to_tell": 3}}, "all methods": {"on_each_member's_sign": {"agree": 5, "disagree": 0}, "on_each_pair's_order": {"agree": 7, "disagree": 0, "too_close_to_tell": 3}}, "HSE06-D3(BJ) against r²SCAN+rVV10": {"on_each_member's_sign": {"agree": 5, "disagree": 0}, "on_each_pair's_order": {"agree": 9, "disagree": 0, "too_close_to_tell": 1}, "mean_difference": -0.068, "mean_absolute_difference_as_percent_of_the_mean_size": 2.4, "mean_absolute_difference_in_changes_between_members_as_percent_of_their_mean_size": 7.3}, "rev-vdW-DF2 against r²SCAN+rVV10": {"on_each_member's_sign": {"agree": 5, "disagree": 0}, "on_each_pair's_order": {"agree": 9, "disagree": 0, "too_close_to_tell": 1}, "mean_difference": 0.4, "mean_absolute_difference_as_percent_of_the_mean_size": 14.4, "mean_absolute_difference_in_changes_between_members_as_percent_of_their_mean_size": 5.7}, "ωB97M-V against r²SCAN+rVV10": {"on_each_member's_sign": {"agree": 5, "disagree": 0}, "on_each_pair's_order": {"agree": 7, "disagree": 0, "too_close_to_tell": 3}, "mean_difference": 0.286, "mean_absolute_difference_as_percent_of_the_mean_size": 10.3, "mean_absolute_difference_in_changes_between_members_as_percent_of_their_mean_size": 17.1}, "RPBE against r²SCAN+rVV10": {"on_each_member's_sign": {"agree": 5, "disagree": 0}, "on_each_pair's_order": {"agree": 9, "disagree": 0, "too_close_to_tell": 1}, "mean_difference": 0.846, "mean_absolute_difference_as_percent_of_the_mean_size": 30.5, "mean_absolute_difference_in_changes_between_members_as_percent_of_their_mean_size": 9.2}}}]}